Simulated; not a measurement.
{"formula": "Ni2V2O7", "space_group": "C2/m", "property": "magnetic ground state among collinear orders", "method": {"name": "r²SCAN+U (U = 2.4 eV on Ni and 1 eV on V)", "program": "dft", "known_error": "On oxides and halides with a U in our tests, it told rightly whether a magnet has a net moment or is an antiferromagnet in 158 of 184, missed measured ordered moments by 0.3 μB on average, and gave an order to 10 of 11 that really have none. Its competing phases and elements may have used one too. Put on one zero, their energies agreed within 0.13 meV per atom in nine of ten, but about one magnetic run in fifty ended in another state."}, "notes": ["The moments are spins alone, and a site's is that within a sphere whose radius is about 0.4 of its atom's shortest bond.", "A label such as O2 counts that element's sites, in the structure's order.", "In our tests on oxides of divalent Mn or Ni, the gap in r²SCAN with a U was mostly too narrow, by up to 1.8 eV."], "caution": "Some of these results are doubtful; see the notes after them.", "structure": {"cell": {"a": 6.245, "b": 8.577, "c": 4.94, "beta": 101.1}, "sites": [["Ni", "4g", 0, 0.317, 0], ["V", "4i", 0.249, 0, 0.3936], ["O", "2c", 0, 0, 0.5], ["O", "4i", 0.4181, 0, 0.7247], ["O", "8j", 0.2311, 0.1675, 0.2061]], "relaxed_in": "r²SCAN+U (U = 2.4 eV on Ni and 1 eV on V)", "starting_structure": "a calculated one from the Open Quantum Materials Database"}, "values": {"magnetic_order": "antiferromagnetic", "kind_of_order_is_decided_in_this_method": true, "net_moment_μB_per_formula_unit": 0.0, "site_moments_μB": {"Ni": [1.7, -1.7], "V": [0.03, -0.03], "O2": [0.05, -0.05]}, "list_of_orders": [{"order": "the ground state's order (spins opposed in none of the Ni–Ni pairs at 3.14 Å, none at 3.33 Å and all at 4.94 Å)", "energy_meV_per_magnetic_atom": -1.3}, {"order": "spins opposed in none of the Ni–Ni pairs at 3.14 Å, half at 3.33 Å and none at 4.94 Å", "energy_meV_per_magnetic_atom": -1.1}, {"order": "spins opposed in none of the Ni–Ni pairs at 3.14 Å, all at 3.33 Å and all at 4.94 Å", "energy_meV_per_magnetic_atom": -0.5}, {"order": "spins opposed in none of the Ni–Ni pairs at 3.14 Å, half at 3.33 Å and all at 4.94 Å", "energy_meV_per_magnetic_atom": -0.5}, {"order": "parallel spins", "energy_meV_per_magnetic_atom": 0}, {"order": "spins opposed in all of the Ni–Ni pairs at 3.14 Å, all at 3.33 Å and none at 4.94 Å", "energy_meV_per_magnetic_atom": 0.5}]}, "ground_state": {"method": "r²SCAN+U", "program": "dft", "energy_above_hull_meV_per_atom": 51}, "notes_on_the_results": {"notes": ["By their coarse meshes of k-points, the list's energies can be several meV off.", "The crystal lies 51 meV per atom above another structure of this formula, a measured one (COD 9007601) in space group P2_1/c.", "Spins are parallel out to 3.33 Å, and opposed in all of the Ni–Ni pairs at 4.94 Å and in none at 5.31 Å. The spins form alternating (001) layers, 4.8 Å apart.", "This is the lowest state found from 13 collinear starts. The list's distances and energies, per Ni, are from rougher runs with fewer k-points, on the structure relaxed from parallel spins. With the full k-points, and relaxed only where that promised a gain, this state lies 1.3 meV per Ni below parallel spins. Relaxing this order promised next to no gain, so its structure is the one to which the parallel start relaxed. The list leaves out further states, from −0.1 up."]}}